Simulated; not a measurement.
{"formula": "La8Co2Ir", "space_group": "C2/m", "property": "magnetic ground state among collinear orders", "method": {"name": "r²SCAN", "program": "dft", "known_error": "On metals of V to Ni other than oxides and halides in our tests, it told rightly whether a magnet has a net moment or is an antiferromagnet in 82 of 96, made strong magnets' net moments 14% too large on average, and gave moments to 13 of 22 that have no magnetic order. Its competing phases and elements may have used any of our builds. Put on one zero, their energies agreed within 0.13 meV per atom in nine of ten, but about one magnetic run in fifty ended in another state."}, "notes": ["The moments are spins alone, and a site's is that within a sphere whose radius is about 0.4 of its atom's shortest bond.", "A label such as La2 counts that element's sites, in the structure's order.", "The values with spin–orbit coupling rest on a further run, with no atom moved and the spins started along c. All the others leave it out.", "r²SCAN puts the magnetic metals Cr, Fe and Co too low in energy beside many of their compounds, so one that has been made can seem unstable, most of all where that element is among its competing phases.", "Plain r²SCAN's moments in the antiferromagnetic metals that we tested were about right where the measured ones are large, but 1 to 2 μB too high where those are about 2 μB or less. Plain r²SCAN also gives moments, small or large, to many metals that have no magnetic order."], "caution": "Some of these results are doubtful; see the notes after them.", "structure": {"cell": {"a": 19.387, "b": 3.936, "c": 9.101, "beta": 93.13}, "sites": [["La", "4i", 0.1052, 0, 0.552], ["La", "4i", 0.1523, 0, 0.9549], ["La", "4i", 0.2725, 0, 0.6675], ["La", "4i", 0.488, 0, 0.7861], ["Co", "4i", 0.3368, 0, 0.2806], ["Ir", "2a", 0, 0, 0]], "relaxed_in": "r²SCAN", "starting_structure": "a calculated one from the Alexandria database"}, "values": {"magnetic_order": "antiferromagnetic", "kind_of_order_is_decided_in_this_method": false, "net_moment_μB_per_formula_unit": 0.0, "site_moments_μB": {"La2": [0.08, -0.08], "La3": [0.06, -0.06], "La4": [0.04, -0.04], "Co": [0.37, -0.37]}, "with_spin_orbit": {"sizes_of_spin_moments_μB": {"Co": 0.37}}, "without_it_on_the_same_k_points": {"sizes_of_spin_moments_μB": {"Co": 0.37}}, "list_of_orders": [{"order": "the ground state's order (spins opposed in none of the Co–Co pairs at 3.94 Å, none at 5.71 Å, none at 6.28 Å and all at 7.30 Å)", "energy_meV_per_magnetic_atom": -0.9}, {"order": "parallel spins", "energy_meV_per_magnetic_atom": 0}, {"order": "spins opposed in none of the Co–Co pairs at 3.94 Å, all at 5.71 Å, none at 6.28 Å and none at 7.30 Å (0.2 μB on Co)", "energy_meV_per_magnetic_atom": 4.9}, {"order": "spins opposed in none of the Co–Co pairs at 3.94 Å, none at 5.71 Å, all at 6.28 Å and all at 7.30 Å (0.2 μB on Co)", "energy_meV_per_magnetic_atom": 6.4}, {"order": "spins opposed in all of the Co–Co pairs at 3.94 Å, half at 5.71 Å, half at 6.28 Å and none at 7.30 Å", "energy_meV_per_magnetic_atom": 10.1}]}, "ground_state": {"method": "r²SCAN", "program": "dft", "energy_above_hull_meV_per_atom": 82}, "notes_on_the_results": {"notes": ["By their coarse meshes of k-points, the list's energies can be several meV off.", "The magnetic order is undecided, since the lowest states are too close to rank with confidence. One of them has a net moment of 0.8 μB per formula unit, and the values are for another. Spins are parallel out to 6.28 Å, and opposed in all of the Co–Co pairs at 7.30 Å and in none at 7.87 Å. The spins form (100) layers 3.4 to 6.3 Å apart, two up and two down. DFT often gives a metal weak moments that the real one lacks, so this one's may not be real.", "This is the lowest state found from 12 collinear starts. The list's distances and energies, per Co, are from rougher runs with fewer k-points, on the structure relaxed from parallel spins. With the full k-points, and relaxed only where that promised a gain, this state lies 2.6 meV per Co below parallel spins. Relaxing this order promised next to no gain, so its structure is the one to which the parallel start relaxed. The list leaves out further states, from +8.0 up."]}}